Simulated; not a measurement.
{"formula": "Pa4VO10", "space_group": "R-3m", "property": "electric field gradients and quadrupole couplings", "method": {"name": "r²SCAN", "program": "dft", "known_error": "In our tests on 74 crystals, none a known magnet or with a U, 83 quadrupole couplings lay typically 10% from the measured ones, but small ones can be far off, and in four salts with nearly degenerate d orbitals Fe's Mössbauer splittings were mostly 1.6 to 3 times too large."}, "notes": ["The gradients are for atoms at rest. Vzz is the tensor's principal value of largest size. A coupling is the size of eQVzz/h, for the isotope's tabulated quadrupole moment Q (Stone, IAEA, INDC(NDS)-0833, 2021). A site's number counts its element's sites in the structure's order.", "Spin–orbit coupling is left out, which can move the gradients at and beside Pa. In our tests it moved some heavy elements' by next to nothing, and Bi's in Bi₂Se₃ by over half.", "The remaining notes are on the crystal's structure and ground state.", "Few compounds of Pa have been made, so a missing competing phase is likelier than usual.", "r²SCAN puts the filled 5f levels of protactinium too high and the empty ones too low, which can close a gap, and then makes its magnetic order unreliable.", "Without a U, r²SCAN can turn an insulating oxide or halide with moments into a metal.", "r²SCAN can give a metal moments that are too large, or that the real one lacks, and can choose the wrong order."], "caution": "Some of these results are doubtful; see the notes after them.", "structure": {"cell": {"a": 3.833, "c": 44.876}, "sites": [["Pa", "6c", 0, 0, 0.2018], ["Pa", "6c", 0, 0, 0.3941], ["V", "3a", 0, 0, 0], ["O", "6c", 0, 0, 0.046], ["O", "6c", 0, 0, 0.1492], ["O", "6c", 0, 0, 0.2545], ["O", "6c", 0, 0, 0.3473], ["O", "6c", 0, 0, 0.4477]], "relaxed_in": "r²SCAN", "starting_structure": "a calculated one from the Alexandria database"}, "values": {"sites": {"Pa1": {"Vzz_1e21_V_per_m2": null}, "Pa2": {"Vzz_1e21_V_per_m2": null}, "V": {"Vzz_1e21_V_per_m2": -4.93, "asymmetry": 0.09, "Vzz_axis": "towards a neighbouring O", "isotope": "51V", "quadrupole_coupling_size_MHz": 6.2, "highest_NQR_line_MHz": 1.33}, "O1": {"Vzz_1e21_V_per_m2": 0.73, "asymmetry": 0.14, "isotope": "17O", "quadrupole_coupling_size_MHz": 0.454, "highest_NQR_line_MHz": 0.136}, "O2": {"Vzz_1e21_V_per_m2": 0.14, "asymmetry": 0.43, "isotope": "17O", "quadrupole_coupling_size_MHz": 0.086, "highest_NQR_line_MHz": 0.025}, "O3": {"Vzz_1e21_V_per_m2": 0.56, "asymmetry": 0.12, "isotope": "17O", "quadrupole_coupling_size_MHz": 0.344, "highest_NQR_line_MHz": 0.103}, "O4": {"Vzz_1e21_V_per_m2": -3.18, "asymmetry": 0.03, "isotope": "17O", "quadrupole_coupling_size_MHz": 1.97, "highest_NQR_line_MHz": 0.59}, "O5": {"Vzz_1e21_V_per_m2": 0.18, "asymmetry": 0.33, "isotope": "17O", "quadrupole_coupling_size_MHz": 0.113, "highest_NQR_line_MHz": 0.033}}}, "ground_state": {"method": "r²SCAN", "program": "dft", "energy_above_hull_meV_per_atom": 66, "magnetic_order": "ferrimagnetic", "kind_of_order_is_decided_in_this_method": false}, "notes_on_the_results": {"notes": ["In 10²¹ V/m², Vzz comes out as +4.06 (asymmetry 0.26) at Pa1 and −6.67 (asymmetry 0.13) at Pa2. That isn't given as a value, since the f shell may be partly filled, and this calculation can't be relied on for which of its orbitals are filled.", "By Löwdin's projections, V's d orbitals hold 3.28 electrons, and dxy + dx²−y² − (dxz + dyz)/2 − dz² is −0.11, with z along the axis of Vzz. These counts move charge from anions to cations, so they compare only between sites with like neighbours, and to about 0.03 electron. A positive imbalance makes Vzz more positive, but uneven p orbitals, which aren't counted, often outweigh it.", "At O1, O2, O3, O4 and O5, a coarser mesh of k-points may change the gradient by up to a quarter, or by 0.04 × 10²¹ V/m² where it is small.", "The gradients are those of the magnetic state, whose order, uneven filling of the orbitals or slight distortion can give a site a gradient or an asymmetry that the structure's symmetry forbids. Where it makes a site's atoms differ, the largest is given. Vzz runs from +3.93 to +4.06 at Pa1. An NQR line leaves out the hyperfine field of that order, which would split it.", "The remaining notes are on the crystal's structure and ground state.", "The magnetic order is undecided, since the lowest states are too close to rank with confidence.", "A distortion to a lower symmetry strains the crystal by up to 0.2%, which is averaged out in the structure that is given.", "Spin–orbit coupling takes the ground state's density of states at the Fermi level from 0.60 to 0.74 per eV per atom."]}, "run_times": {"this_property": ["r²SCAN single point with electric field gradients, 2 runs (30 atoms, spin-polarised): 3.8 min (320 k-points) and 3.8 min (196 k-points) on 16 vCPUs.", "r²SCAN single point (30 atoms, 240 k-points, spin-polarised): 5.2 min on 16 vCPUs (Intel Xeon).", "Together these used 3.4 vCPU-hours."]}}